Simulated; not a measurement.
{"formula": "ZrRh2Pt8", "space_group": "C2/m", "property": "electric field gradients and quadrupole couplings", "method": {"name": "r²SCAN", "program": "dft", "known_error": "These runs use the DFT code's usual PAW data, as the ground state did."}, "notes": ["The gradients are for atoms at rest. Vzz is the tensor's principal value of largest size. A coupling is the size of eQVzz/h, for the isotope's tabulated quadrupole moment Q (Stone, IAEA, INDC(NDS)-0833, 2021). A site's number counts its element's sites in the structure's order.", "Spin–orbit coupling is left out, which can move the gradients at and beside Pt. In our tests it moved some heavy elements' by next to nothing, and Bi's in Bi₂Se₃ by over half.", "The gradients are those of the magnetic state, whose order, uneven filling of the orbitals or slight distortion can give a site a gradient or an asymmetry that the structure's symmetry forbids. Where it makes a site's atoms differ, the largest is given. An NQR line leaves out the hyperfine field of that order, which would split it.", "The remaining notes are on the crystal's structure and ground state.", "The magnetic orders were compared without spin–orbit coupling, which is strong on Rh, and can change which is lowest.", "r²SCAN can give a metal moments that are too large, or that the real one lacks, and can choose the wrong order."], "caution": "Some of these results are doubtful; see the notes after them.", "values": {"sites": {"Zr": {"Vzz_1e21_V_per_m2": -1.06, "asymmetry": 0.16, "isotope": "91Zr", "quadrupole_coupling_size_MHz": 4.52, "highest_NQR_line_MHz": 1.35}, "Rh": {"Vzz_1e21_V_per_m2": 1.24, "asymmetry": 0.86}, "Pt1": {"Vzz_1e21_V_per_m2": 4.22, "asymmetry": 0.36, "Vzz_axis": "at 48° to its shortest bond (to Rh)"}, "Pt2": {"Vzz_1e21_V_per_m2": 1.03, "asymmetry": 0.13, "Vzz_axis": "at 50° to its shortest bond (to Pt)"}, "Pt3": {"Vzz_1e21_V_per_m2": -4.94, "asymmetry": 0.78, "Vzz_axis": "at 46° to its shortest bond (to Pt)"}, "Pt4": {"Vzz_1e21_V_per_m2": 2.92, "asymmetry": 0.6, "Vzz_axis": "at 23° to its shortest bond (to Rh)"}}}, "structure": {"cell": {"a": 14.263, "b": 3.936, "c": 6.279, "beta": 105.42}, "sites": [["Zr", "2a", 0, 0, 0], ["Rh", "4i", 0.2764, 0, 0.3713], ["Pt", "4i", 0.094, 0, 0.4479], ["Pt", "4i", 0.1838, 0, 0.9151], ["Pt", "4i", 0.3637, 0, 0.8148], ["Pt", "4i", 0.4524, 0, 0.275]], "relaxed_in": "r²SCAN", "starting_structure": "a calculated one from the Alexandria database"}, "ground_state": {"method": "r²SCAN", "program": "dft", "energy_above_hull_meV_per_atom": 42, "magnetic_order": "ferromagnetic"}, "notes_on_the_results": {"notes": ["At Pt2, a coarser mesh of k-points changes the gradient by 6%.", "By Löwdin's projections in the DFT code, Pt1's d orbitals hold 8.94 electrons, and dxy + dx²−y² − (dxz + dyz)/2 − dz² is +0.01, with z along the axis of Vzz; Pt3's d orbitals hold 8.94 electrons, and dxy + dx²−y² − (dxz + dyz)/2 − dz² is +0.03, with z along the axis of Vzz; Pt4's d orbitals hold 8.95 electrons, and dxy + dx²−y² − (dxz + dyz)/2 − dz² is +0.02, with z along the axis of Vzz. These counts move charge from anions to cations, so they compare only between sites with like neighbours, and to about 0.03 electron. A positive imbalance makes Vzz more positive, but uneven p orbitals, which aren't counted, often outweigh it.", "The gradient at Pt1, Pt2, Pt3 and Pt4 is what is left of large parts that cancel.", "At Zr and Rh, a coarser mesh of k-points may change the gradient by up to a quarter, or by 0.04 × 10²¹ V/m² where it is small.", "We haven't compared a gradient at Pt1, Pt2, Pt3 and Pt4 with measurement, so the known error doesn't cover it.", "Where the asymmetry is near 1, Vzz's sign and axis say little."]}, "run_times": {"this_property": ["r²SCAN single point with electric field gradients (11 atoms, 1,250 k-points, spin-polarised): 2.5 min on 16 vCPUs (Intel Xeon).", "r²SCAN single point with electric field gradients on a coarser k-mesh as a check (11 atoms, 600 k-points, spin-polarised): 1.7 min on 16 vCPUs (Intel Xeon).", "r²SCAN single point (11 atoms, 588 k-points, spin-polarised): 1.7 min on 16 vCPUs (Intel Xeon).", "Together these used 94 vCPU-minutes."]}}